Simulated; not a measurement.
{"formula": "Sr2CuInO3S", "space_group": "P4/nmm", "property": "relaxed structure and formation energy", "method": {"name": "r²SCAN", "program": "dft", "known_error": "On oxides and halides in our tests, it missed measured formation enthalpies by 0.07 eV per atom and volumes by 1% on average. Its competing phases and elements may have used one too. Put on one zero, their energies agreed within 0.13 meV per atom in nine of ten, but about one magnetic run in fifty ended in another state."}, "notes": ["A learned potential took the relaxation's first steps, and DFT finished it. No distortion of lower symmetry was looked for, except any that an order of spins or orbitals brings, so the crystal may be unstable against one.", "The hull is built from a list of measured and predicted phases of these elements, in the same method. Most of those were relaxed by a learned potential and then loosely by DFT, which in a few left the potential's cell as it was.", "In our tests the cohesive energies of 22 transition metals missed by 0.4 eV per atom on average, and a compound carries its elements' errors in proportion.", "A label such as Sr1 counts that element's sites, in the structure's order.", "Our list of phases has no other structure of this formula, so none was compared.", "r²SCAN puts Cu's and Ag's filled d levels too high, so such a compound's gap is typically 0.8 to 1.5 eV too narrow, and can close."], "values": {"formation_energy_eV_per_atom": -2.051, "energy_above_hull_meV_per_atom": 68, "cohesive_energy_eV_per_atom": 4.72, "band_gap_eV": 1.2, "gap_is_direct": true, "least_direct_gap_eV": 1.2, "density_g_per_cm3": 5.55, "volume_Å3_per_atom": 16.23, "magnetic_order": "none", "dimensions_of_bonding": 3, "is_polar": false, "nearest_neighbours_Å": {"In–O": 2.08, "Sr–O": 2.36, "Cu–S": 2.43}, "neighbours": {"Sr1": "4 O at 2.56 Å and 4 S at 3.23 Å", "Sr2": "9 O (1 at 2.36, 4 at 2.91 and 4 at 2.95 Å)", "Cu": "4 S at 2.43 Å and 4 Cu at 2.89 Å [CuS₄ tetrahedron, angles 107 to 115°]", "In": "5 O (4 at 2.08 and 1 at 2.09 Å) and 1 S at 3.35 Å [InO₅ square pyramid]", "O1": "1 In at 2.09 Å and 5 Sr (1 at 2.36 and 4 at 2.91 Å)", "O2": "2 In at 2.08 Å (159° apart) and 4 Sr (2 at 2.56 and 2 at 2.95 Å)", "S": "4 Cu at 2.43 Å, 4 Sr at 3.23 Å and 1 In at 3.35 Å"}, "shortest_distances_of_other_pairs_Å": {"Sr–In": 3.38, "Sr–Cu": 3.42, "Sr–Sr": 3.67}, "lowest_mixture_of_other_formulas": [{"formula": "SrIn2O4", "space_group": "Pnma", "share_of_atoms": 0.438, "formation_energy_eV_per_atom": -2.242, "structure_is_from": "the Materials Project"}, {"formula": "SrS", "space_group": "Fm-3m", "share_of_atoms": 0.219, "formation_energy_eV_per_atom": -2.464, "structure_is_from": "the Materials Project"}, {"formula": "SrO", "space_group": "Fm-3m", "share_of_atoms": 0.125, "formation_energy_eV_per_atom": -2.976, "structure_is_from": "the Materials Project"}, {"formula": "Cu", "share_of_atoms": 0.125}, {"formula": "SrSO4", "space_group": "Pnma", "share_of_atoms": 0.094, "formation_energy_eV_per_atom": -2.422, "structure_is_from": "the Materials Project"}], "energy_above_that_mixture_meV_per_atom": 68}, "measured": ["Measured: band gap 2.29 eV (powder, diffuse reflectance)."], "structure": {"origin_choice": 2, "cell": {"a": 4.09, "c": 15.518}, "sites": [["Sr", "2c", 0.25, 0.25, 0.1767], ["Sr", "2c", 0.25, 0.25, 0.4132], ["Cu", "2a", 0.75, 0.25, 0], ["In", "2c", 0.25, 0.25, 0.6998], ["O", "2c", 0.25, 0.25, 0.5651], ["O", "4f", 0.75, 0.25, 0.276], ["S", "2c", 0.25, 0.25, 0.9158]], "relaxed_in": "r²SCAN", "before_relaxation": {"source": "a calculated one from the Materials Cloud three-dimensional crystals database, as copied in the data set Massive Atomic Diversity", "space_group": "P4/nmm", "origin_choice": 2, "cell": {"a": 4.076, "c": 15.319}, "sites": [["Sr", "2c", 0.25, 0.25, 0.1745], ["Sr", "2c", 0.25, 0.25, 0.4125], ["Cu", "2a", 0.75, 0.25, 0], ["In", "2c", 0.25, 0.25, 0.7012], ["O", "2c", 0.25, 0.25, 0.5645], ["O", "4f", 0.75, 0.25, 0.2733], ["S", "2c", 0.25, 0.25, 0.9166]]}}, "notes_on_the_results": {"notes": ["Through its 4 O and 4 S, Sr1 shares faces with 5 Sr and 4 In, edges with 4 Cu, and corners with 8 Sr and 8 Cu. Through its 9 O, Sr2 shares faces with 5 Sr and 4 In, edges with 4 Sr, and corners with 8 Sr and 1 In. Through its 4 S, Cu shares edges with 4 Sr and 4 Cu, and corners with 8 Sr, 4 Cu (Cu–S–Cu 115°) and 4 In. Through its 5 O and 1 S, In shares faces with 8 Sr, and corners with 1 Sr, 4 Cu and 4 In (In–O–In 159°).", "The formation energy is relative to fcc Sr (ferromagnetic in r²SCAN, unlike the real metal; the moments lower that metal by about 8 meV per Sr atom), fcc Cu, tetragonal In, O₂ molecules and orthorhombic S₈.", "No moments survive from a start with parallel spins.", "The band gap is direct, at Γ. The valence bands are as high at Z, to within 0.01 eV."]}, "run_times": {"relaxation_and_ground_state": ["r²SCAN single point, 2 runs (16 atoms): 11 s (32 k-points, spin-polarised) and 15 s (243 k-points) on 4 vCPUs (AMD EPYC).", "r²SCAN relaxation (16 atoms, 32 k-points, 6 steps): 17 s on 4 vCPUs (AMD EPYC).", "r²SCAN single point with band energies, 2 runs (16 atoms, 32 k-points): 9 s (bands at 6 k-points) and 18 s (bands at 43 k-points) on 4 vCPUs (AMD EPYC).", "Together these used 4.7 vCPU-minutes."]}}